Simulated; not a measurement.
{"material": "amorphous SiO₂/largely crystalline HfO₂ with an oxide layer of 75% Ta and 25% Be", "family": "dipole layers between amorphous silica and largely crystalline hafnia", "design": {"dopant": "Ta", "codopant": "Be", "share": 25}, "added_cations_1e14_per_cm2": {"Be": 1.81, "Ta": 5.44}, "method": "Learned potentials made this structure. NEP89 quenched the two films, and PET-MAD relaxed them, and then, with every mass set to 25 u, melted the middle of the stack at 5000 K, held it at 3200 K for 4.5 ps, cooled it to 1400 K in 9 ps and then to 100 K, and relaxed it. r²SCAN at 500 eV (PAW, Γ point, dipole correction) then relaxed it for up to 12 steps, towards 0.12 eV/Å. Atoms tagged 0 stayed where the potentials put them, and those tagged 2 moved as one body. The undoped stacks' and crystalline oxides' values were calculated beforehand in the DFT code, with the same PAW files. A threshold shift is the vacuum step of a blank, which is the same stack with a layer of HfO₂, less this stack's.", "check_against_measurements": "This method missed its check: for six elements, differences between mean shifts were 0.32 V off, where 0.25 was allowed and predicting no change gives 0.44. That supports a large change's direction, and not its size. The other quantities are unchecked. No measured shift was compared for Be.", "limits": "There is no silicon channel, gate metal or fixed charge, and the layer was put at the interface by hand. The potentials have no explicit long-range electrostatics. PET-MAD's energies favour large dipoles more than r²SCAN's do, so it probably exaggerates differences between layers. The slab's free faces can set its gap. The melt's height is fixed by an assumed volume for each oxide, which the added thickness mostly repeats.", "note": "This is one small glass. Its step scatters from glass to glass by 0.6 to 1.2 V, depending on the layer, so only the mean of many is a prediction. A state's shares are as the DFT code divides it among the atoms, and another division would give other shares.", "zero_of_the_shifts": "The blank only adds HfO₂ to HfO₂, which should shift nothing, yet its vacuum step lies 0.26 ± 0.05 V from that of the stack with no layer, for an unknown cause. So the zero of these shifts is unsure by about that much, and those from the blank were mostly more negative than the measured ones. This layer's mean shift is negative from the blank and positive from the stack with no layer, so the calculation doesn't show which way it moves a threshold.", "threshold_shift_of_all_cells_V": {"mean": -0.051, "standard_error": 0.069, "cells": 128, "mean_from_the_stack_with_no_layer": 0.214}, "r2SCAN": {"vacuum_step_hafnia_less_silica_eV": -1.315, "slab_gap_eV": 3.742, "highest_filled_state_shares": {"Si": 0.0, "O": 0.94, "Hf": 0.05, "Ta": 0.0, "Be": 0.0}, "lowest_empty_state_shares": {"Si": 0.0, "O": 0.34, "Hf": 0.11, "Ta": 0.54, "Be": 0.0}, "threshold_shift_V": -0.464, "largest_force_left_eV_per_angstrom": 0.136, "dopants": {"Be": {"effective_coordination_number": 2.98, "oxygen_bond_angstrom": 1.567, "share_of_its_oxygens_on_Si": 0.5, "share_of_its_oxygens_on_Hf": 0.5}, "Ta": {"effective_coordination_number": 4.77, "oxygen_bond_angstrom": 1.936, "share_of_its_oxygens_on_Si": 0.08, "share_of_its_oxygens_on_Hf": 0.72}}, "Si_O_Si_bridges": 44, "oxygens_on_one_Si": 8, "O_O_bonds": 0}, "structure_from_the_learned_potentials": {"cell_angstrom": [10.5, 10.5, 29.0], "elements": "Si O O Si O O O O O O O O O O Si O O O O Si O Si O Si O O O Si O O Si O Si Si O O O O O Si O O Si Si Si Si Si O O O O O O Si Si O O O Si Si Si Si O O O O O O Si Si O O O O O Hf O O Hf Hf O O O Hf Hf O Hf O Hf O O Hf O O O O O O O O O O Hf Hf O Hf O Hf Hf Hf O O Hf O O O O O O O O Hf O O O O O O Hf O O Hf O Hf Hf O Hf O Hf Hf Hf O O O O O O O Ta O O Ta O Be O Be O O Ta O O Ta O O Ta O O O Ta", "tags": "0110000011001011011111110101001001100110111010111110011011000011000001101222211212122212221112222212212111211111211122111211212112221111222121221111111111111111111111111", "positions_angstrom": [[5.218, 5.362, 7.836], [1.692, 6.311, 11.471], [7.962, 3.869, 8.959], [4.324, 3.213, 5.947], [1.137, 1.319, 5.763], [6.629, 0.207, 5.966], [0.399, 10.289, 7.917], [4.559, 6.758, 7.277], [2.543, 4.538, 9.644], [2.044, 3.676, 12.03], [2.836, 3.386, 5.305], [2.194, 7.564, 6.493], [9.054, 9.408, 9.511], [7.838, 1.337, 8.083], [1.391, 3.522, 9.089], [8.482, 6.317, 9.469], [4.456, 1.588, 6.076], [8.42, 2.05, 10.615], [6.877, 5.923, 11.542], [8.859, 1.597, 12.1], [5.466, 5.284, 9.437], [5.441, 0.748, 9.597], [4.165, 0.823, 10.548], [4.057, 1.34, 14.376], [0.028, 6.51, 5.345], [8.764, 10.46, 11.961], [10.154, 7.907, 7.498], [0.556, 7.432, 11.383], [5.563, 3.87, 5.071], [4.366, 4.037, 7.37], [1.31, 2.257, 11.637], [4.326, 9.26, 6.125], [7.028, 4.199, 5.773], [9.122, 4.957, 8.876], [0.512, 8.573, 12.502], [3.38, 8.829, 8.489], [7.637, 2.713, 5.981], [6.646, 10.39, 10.279], [4.182, 0.267, 13.159], [1.472, 2.885, 6.042], [4.097, 5.449, 11.592], [7.599, 8.247, 11.262], [8.126, 6.762, 10.99], [0.607, 7.782, 6.175], [2.596, 4.99, 11.219], [0.201, 0.11, 6.296], [8.016, 9.694, 10.73], [5.933, 3.708, 11.9], [3.087, 0.278, 17.987], [0.886, 8.247, 9.884], [9.938, 7.09, 15.008], [1.792, 2.91, 7.633], [9.182, 0.542, 5.984], [5.585, 5.048, 11.05], [7.573, 2.373, 9.299], [9.522, 5.233, 7.394], [5.979, 2.281, 9.51], [1.246, 2.215, 10.019], [10.381, 8.952, 8.73], [7.81, 1.194, 6.481], [5.103, 0.162, 6.517], [3.623, 8.076, 7.064], [0.02, 4.364, 9.447], [10.356, 2.157, 12.324], [5.194, 0.178, 8.125], [0.514, 9.245, 5.461], [6.644, 5.122, 7.068], [0.252, 3.848, 5.569], [9.777, 5.136, 5.807], [3.379, 0.06, 11.753], [2.631, 2.173, 14.444], [8.309, 4.967, 5.085], [0.137, 1.666, 19.937], [5.442, 8.425, 22.104], [5.443, 5.706, 21.92], [1.945, 6.96, 23.501], [1.944, 5.707, 21.92], [9.39, 10.467, 14.968], [8.81, 5.805, 19.859], [5.44, 1.705, 23.493], [8.172, 5.151, 16.45], [3.69, 0.412, 23.858], [0.388, 4.276, 16.886], [7.191, 9.543, 22.39], [0.192, 4.298, 22.407], [1.939, 3.18, 22.111], [2.24, 0.904, 19.851], [7.189, 2.852, 23.927], [8.939, 1.705, 23.496], [8.942, 3.183, 22.114], [10.006, 3.075, 14.92], [3.91, 3.299, 18.354], [7.139, 9.804, 20.252], [7.191, 8.107, 23.923], [1.935, 0.456, 21.906], [8.946, 5.711, 21.926], [8.939, 0.458, 21.907], [1.944, 8.427, 22.103], [7.166, 7.158, 19.868], [0.19, 2.852, 23.929], [5.44, 0.454, 21.906], [8.838, 9.573, 18.307], [3.692, 4.295, 22.4], [0.102, 3.273, 18.676], [0.326, 4.605, 20.157], [7.238, 2.969, 17.98], [3.693, 8.108, 23.922], [5.439, 5.995, 19.783], [6.644, 3.604, 13.731], [2.114, 6.297, 19.921], [7.053, 4.681, 20.358], [5.806, 4.468, 17.927], [5.443, 6.959, 23.502], [3.084, 9.086, 11.225], [3.816, 7.153, 20.214], [5.292, 1.852, 17.864], [7.189, 0.41, 23.862], [3.695, 5.664, 23.875], [2.019, 0.887, 12.046], [5.665, 9.9, 18.028], [0.77, 9.61, 17.412], [3.693, 9.543, 22.386], [5.855, 5.224, 14.894], [2.029, 2.634, 18.593], [7.193, 5.664, 23.88], [3.699, 9.99, 20.325], [8.943, 8.43, 22.112], [0.199, 9.682, 20.155], [8.94, 0.506, 19.731], [5.442, 3.179, 22.108], [0.2, 5.664, 23.883], [1.939, 1.705, 23.494], [9.198, 1.777, 17.739], [5.445, 0.522, 19.783], [10.462, 8.864, 14.333], [1.723, 9.449, 14.929], [0.194, 9.545, 22.388], [0.187, 0.41, 23.863], [8.945, 6.962, 23.508], [7.086, 8.46, 18.275], [7.192, 4.297, 22.405], [3.988, 0.438, 15.776], [3.69, 2.853, 23.923], [0.197, 8.108, 23.922], [7.964, 2.092, 13.333], [1.103, 4.952, 14.512], [9.095, 7.08, 18.24], [9.635, 6.657, 11.602], [1.655, 3.494, 15.515], [7.166, 7.713, 16.3], [5.25, 2.386, 14.4], [9.665, 5.206, 15.154], [5.517, 6.927, 17.941], [4.685, 0.429, 17.235], [7.491, 2.413, 16.001], [2.726, 8.738, 9.814], [3.136, 3.915, 16.557], [3.943, 2.003, 20.047], [6.474, 5.996, 16.453], [3.63, 4.708, 19.798], [8.449, 4.858, 13.85], [9.205, 1.654, 15.773], [7.264, 1.752, 19.575], [8.748, 4.153, 18.669], [1.97, 0.073, 16.433], [0.119, 7.113, 20.294], [0.888, 1.612, 16.284], [1.567, 7.287, 18.261], [0.008, 8.269, 18.745]]}, "structure_after_r2SCAN": {"cell_angstrom": [10.5, 10.5, 29.0], "elements": "Si O O Si O O O O O O O O O O Si O O O O Si O Si O Si O O O Si O O Si O Si Si O O O O O Si O O Si Si Si Si Si O O O O O O Si Si O O O Si Si Si Si O O O O O O Si Si O O O O O Hf O O Hf Hf O O O Hf Hf O Hf O Hf O O Hf O O O O O O O O O O Hf Hf O Hf O Hf Hf Hf O O Hf O O O O O O O O Hf O O O O O O Hf O O Hf O Hf Hf O Hf O Hf Hf Hf O O O O O O O Ta O O Ta O Be O Be O O Ta O O Ta O O Ta O O O Ta", "tags": "0110000011001011011111110101001001100110111010111110011011000011000001101222211212122212221112222212212111211111211122111211212112221111222121221111111111111111111111111", "positions_angstrom": [[5.218, 5.362, 7.836], [1.681, 6.256, 11.402], [7.964, 3.869, 8.961], [4.324, 3.213, 5.947], [1.137, 1.319, 5.763], [6.629, 0.207, 5.966], [0.399, 10.289, 7.917], [4.559, 6.758, 7.277], [2.584, 4.5, 9.633], [2.117, 3.661, 12.032], [2.836, 3.386, 5.305], [2.194, 7.564, 6.493], [8.991, 9.337, 9.415], [7.838, 1.337, 8.083], [1.445, 3.453, 9.113], [8.614, 6.262, 9.537], [4.456, 1.588, 6.076], [8.545, 2.008, 10.538], [6.961, 5.81, 11.572], [8.964, 1.481, 12.004], [5.495, 5.293, 9.438], [5.472, 0.741, 9.595], [4.219, 0.789, 10.578], [4.478, 0.848, 14.515], [0.028, 6.51, 5.345], [8.881, 10.353, 11.836], [10.154, 7.907, 7.498], [0.61, 7.443, 11.438], [5.563, 3.87, 5.071], [4.366, 4.037, 7.37], [1.43, 2.212, 11.671], [4.326, 9.26, 6.125], [7.028, 4.199, 5.773], [9.174, 4.9, 8.882], [0.764, 8.408, 12.713], [3.38, 8.829, 8.489], [7.637, 2.713, 5.981], [6.666, 10.38, 10.274], [4.42, -0.024, 13.148], [1.472, 2.885, 6.042], [4.129, 5.466, 11.584], [7.522, 8.184, 11.174], [8.164, 6.73, 11.018], [0.607, 7.782, 6.175], [2.639, 4.967, 11.2], [0.201, 0.11, 6.296], [8.012, 9.623, 10.674], [5.888, 3.65, 11.87], [3.669, 0.085, 17.994], [0.858, 8.306, 9.95], [10.364, 6.429, 15.091], [1.792, 2.91, 7.633], [9.182, 0.542, 5.984], [5.611, 5.027, 11.047], [7.606, 2.363, 9.301], [9.522, 5.233, 7.394], [6.014, 2.272, 9.533], [1.399, 2.136, 10.05], [10.381, 8.952, 8.73], [7.81, 1.194, 6.481], [5.103, 0.162, 6.517], [3.623, 8.076, 7.064], [0.046, 4.243, 9.44], [10.449, 2.052, 12.29], [5.194, 0.178, 8.125], [0.514, 9.245, 5.461], [6.644, 5.122, 7.068], [0.252, 3.848, 5.569], [9.777, 5.136, 5.807], [3.497, 0.006, 11.801], [2.934, 1.309, 14.966], [8.309, 4.967, 5.085], [0.562, 1.297, 20.178], [5.851, 8.071, 22.222], [5.853, 5.352, 22.037], [2.355, 6.606, 23.619], [2.354, 5.352, 22.037], [9.793, 9.836, 15.209], [9.221, 5.464, 19.976], [5.849, 1.351, 23.611], [8.452, 4.478, 16.494], [4.1, 0.058, 23.975], [0.718, 3.757, 17.034], [7.6, 9.188, 22.508], [0.602, 3.943, 22.525], [2.349, 2.826, 22.229], [2.631, 0.481, 19.933], [7.598, 2.498, 24.045], [9.348, 1.351, 23.613], [9.351, 2.829, 22.232], [10.115, 2.435, 15.103], [4.315, 2.87, 18.477], [7.578, 9.431, 20.367], [7.6, 7.752, 24.041], [2.345, 0.102, 22.024], [9.355, 5.357, 22.044], [9.348, 0.104, 22.024], [2.353, 8.073, 22.221], [7.574, 6.8, 19.951], [0.599, 2.497, 24.046], [5.85, 0.1, 22.023], [9.29, 9.226, 18.362], [4.101, 3.941, 22.518], [0.488, 2.866, 18.922], [0.744, 4.272, 20.31], [7.661, 2.551, 18.136], [4.103, 7.754, 24.04], [5.842, 5.632, 19.891], [6.726, 3.407, 13.622], [2.525, 5.91, 20.033], [7.448, 4.34, 20.47], [6.196, 4.066, 18.012], [5.852, 6.604, 23.62], [3.076, 9.081, 11.227], [4.217, 6.77, 20.325], [5.758, 1.475, 18.012], [7.598, 0.056, 23.98], [4.105, 5.309, 23.992], [2.247, 0.954, 12.229], [6.162, 9.513, 18.128], [1.438, 9.357, 17.778], [4.102, 9.189, 22.504], [6.13, 4.947, 14.969], [2.408, 2.263, 18.729], [7.602, 5.309, 23.998], [4.089, 9.599, 20.402], [9.352, 8.075, 22.23], [0.572, 9.315, 20.3], [9.346, 0.126, 19.87], [5.852, 2.825, 22.226], [0.609, 5.31, 24.001], [2.348, 1.351, 23.612], [9.604, 1.407, 18.072], [5.865, 0.133, 19.888], [10.888, 8.284, 14.605], [2.142, 8.838, 15.253], [0.603, 9.191, 22.506], [0.597, 0.056, 23.981], [9.354, 6.608, 23.626], [7.553, 8.046, 18.337], [7.601, 3.943, 22.523], [4.673, -0.162, 15.804], [4.099, 2.498, 24.041], [0.606, 7.754, 24.04], [7.944, 1.932, 13.138], [1.352, 4.182, 14.581], [9.537, 6.728, 18.351], [9.64, 6.785, 11.709], [1.957, 2.944, 15.816], [7.665, 7.189, 16.42], [5.441, 2.113, 14.429], [9.918, 4.569, 15.162], [5.921, 6.544, 18.033], [5.232, 0.04, 17.304], [7.847, 1.561, 16.328], [2.736, 8.764, 9.814], [3.521, 3.467, 16.649], [4.333, 1.604, 20.156], [6.83, 5.531, 16.57], [4.048, 4.324, 19.877], [8.691, 4.431, 13.845], [9.603, 0.992, 16.12], [7.647, 1.394, 19.772], [9.167, 3.807, 18.832], [2.53, -0.28, 16.497], [0.554, 6.788, 20.422], [1.182, 1.123, 16.566], [1.956, 6.841, 18.347], [0.468, 7.921, 18.862]]}, "run_times": ["melt and quench of 2 cells with the learned potential PET-MAD, 64 runs (169 atoms): 2,091 to 5,476 s each on 4 vCPUs (AMD EPYC, Intel Xeon).", "r²SCAN relaxation, 128 runs (169 atoms): 141 to 1,250 s each on 16 vCPUs (AMD EPYC, Intel Xeon).", "HSE06 single point, 4 runs (169 atoms): 439 to 1,078 s each on 16 vCPUs (AMD EPYC, Intel Xeon)."]}